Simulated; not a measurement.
{"formula": "BaCa3Ni", "space_group": "Pm-3m", "property": "magnetic moments under pressure", "method": {"name": "r²SCAN, from cells of slightly less and more volume with the shape and atoms relaxed, at 0 K", "program": "dft", "known_error": "In our tests of r²SCAN on three strongly magnetic metals, the net moment's fall with pressure was within 12% of the measured one in two of them, but three times too small in YFe₂, and in 29 crystals whose d ln m/d ln V was 1 or more, another meta-GGA found no magnetic order in half, and typically differed by a factor of two in the rest."}, "notes": ["The remaining notes are on the crystal's structure and ground state.", "r²SCAN can give a metal moments that are too large, or that the real one lacks, and can choose the wrong order."], "values": {"log_moment_slope_with_log_volume": 0.59, "hydrostatic_bulk_modulus_GPa": 22.5}, "structure": {"cell": {"a": 5.72}, "sites": [["Ba", "1a", 0, 0, 0], ["Ca", "3c", 0, 0.5, 0.5], ["Ni", "1b", 0.5, 0.5, 0.5]], "relaxed_in": "r²SCAN", "starting_structure": "a calculated one from the Alexandria database"}, "ground_state": {"method": "r²SCAN", "program": "dft", "energy_above_hull_meV_per_atom": 40, "magnetic_order": "ferromagnetic"}, "notes_on_the_results": {"notes": ["With 2% less and more volume (steps of 0.02 in ln V), and the shape and atoms relaxed, in the same magnetic order, the pressure changes by +0.47 and −0.43 GPa, which is a bulk modulus of 22.5 GPa.", "The integral of the spin density's size, which is 0.45 μB per atom, changes by −1.22% when squeezed and by +1.14% when stretched, so d ln m/d ln V is 0.59. The net moment changes by +0.001 and −0.002 μB per formula unit."]}, "run_times": {"this_property": ["r²SCAN relaxation in a fixed cell, 3 runs (5 atoms, 500 k-points, spin-polarised, 1 step): 5 to 6 s each on 16 vCPUs, summing to 17 s."]}}